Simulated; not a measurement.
{"formula": "K2CuH2F8", "space_group": "P2_1/c", "property": "band gap and magnetic moments under pressure", "method": {"name": "r²SCAN, from cells of slightly less and more volume with the shape and atoms relaxed, at 0 K", "program": "dft", "known_error": "In our tests of r²SCAN on nine mostly stiff crystals without moments, the gap's dE/d ln V was on average 1.0 eV from the measured one and its dE/dP 7 meV per GPa, though a soft crystal's error per GPa can be many times that, and those tests say nothing of a magnet's slopes."}, "notes": ["The remaining notes are on the crystal's structure and ground state.", "r²SCAN can choose the wrong magnetic order, or give one to a crystal that really has none."], "caution": "Some of these results are doubtful; see the notes after them.", "structure": {"cell": {"a": 5.184, "b": 8.037, "c": 8.315, "beta": 92.65}, "sites": [["K", "4e", 0.4226, 0.1845, 0.7112], ["Cu", "2a", 0, 0, 0], ["H", "4e", 0.1374, 0.6706, 0.0536], ["F", "4e", 0.0932, 0.2291, 0.9608], ["F", "4e", 0.1647, 0.0079, 0.1921], ["F", "4e", 0.2855, 0.5668, 0.4123], ["F", "4e", 0.3007, 0.6098, 0.0613]], "relaxed_in": "r²SCAN", "starting_structure": "a guess, made by putting other elements into another crystal's structure, and relaxing or resizing it with learned potentials"}, "values": {"gap_slope_with_pressure_meV_per_GPa": -7.9, "gap_slope_with_log_volume_eV": 0.14, "least_direct_gap_slope_with_log_volume_eV": 0.09, "log_moment_slope_with_log_volume": 0.02, "hydrostatic_bulk_modulus_GPa": 18.1}, "ground_state": {"method": "r²SCAN", "program": "dft", "energy_above_hull_meV_per_atom": 0, "band_gap_eV": 0.93, "magnetic_order": "ferromagnetic", "kind_of_order_is_decided_in_this_method": false}, "notes_on_the_results": {"notes": ["With 2% less and more volume (steps of 0.02 in ln V), and the shape and atoms relaxed, in the same magnetic order, the pressure changes by +0.38 and −0.35 GPa, which is a bulk modulus of 18.1 GPa. Each 1% of volume changes a by 0.13%, b by 0.24% and c by 0.62%, and the angles too.", "The r²SCAN gap changes by −3 meV when squeezed and by +2 meV when stretched, so dE/d ln V is 0.14 eV and dE/dP is −7.9 meV per GPa.", "The least direct gap changes by −2 meV when squeezed and by +1 meV when stretched, so its dE/d ln V is 0.09 eV and its dE/dP is −4.8 meV per GPa.", "The integral of the spin density's size, which is 0.08 μB per atom, changes by −0.04% when squeezed and by +0.05% when stretched, so d ln m/d ln V is 0.02. The net moment doesn't change.", "A slope of under 1 eV in the volume is within the method's error, so even its sign is unsure.", "The remaining notes are on the crystal's structure and ground state.", "The magnetic order is undecided, since the lowest states are too close to rank with confidence.", "Without a U, the gap in r²SCAN of a compound with moments on an open d shell can be several times too narrow."]}, "run_times": {"this_property": ["r²SCAN relaxation in a fixed cell, 7 runs (26 atoms, 112 k-points, spin-polarised): from 34 s to 95 s (both of those: 5 steps) on 16 vCPUs, summing to 7.6 min.", "r²SCAN single point with band energies, 3 runs (26 atoms, 112 k-points, spin-polarised): from 18 s to 35 s (both of those: bands at 59 k-points) on 16 vCPUs, summing to 82 s.", "Together these used 2.4 vCPU-hours."]}}